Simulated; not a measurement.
{"material": "amorphous SiO₂/largely crystalline HfO₂ with an oxide layer of 75% U and 25% Be", "family": "dipole layers between amorphous silica and largely crystalline hafnia", "design": {"dopant": "Be", "codopant": "U", "share": 75}, "added_cations_1e14_per_cm2": {"Be": 1.81, "U": 5.44}, "method": "Learned potentials made this structure. NEP89 quenched the two films, and PET-MAD relaxed them, and then, with every mass set to 25 u, melted the middle of the stack at 5000 K, held it at 3200 K for 4.5 ps, cooled it to 1400 K in 9 ps and then to 100 K, and relaxed it. r²SCAN at 500 eV (PAW, Γ point, dipole correction) then relaxed it for up to 12 steps, towards 0.12 eV/Å. Atoms tagged 0 stayed where the potentials put them, and those tagged 2 moved as one body. The undoped stacks' and crystalline oxides' values were calculated beforehand in the DFT code, with the same PAW files. A threshold shift is the vacuum step of a blank, which is the same stack with a layer of HfO₂, less this stack's.", "check_against_measurements": "This method missed its check: for six elements, differences between mean shifts were 0.32 V off, where 0.25 was allowed and predicting no change gives 0.44. That supports a large change's direction, and not its size. The other quantities are unchecked. No measured shift was compared for Be. No measured shift was compared for U.", "limits": "There is no silicon channel, gate metal or fixed charge, and the layer was put at the interface by hand. The potentials have no explicit long-range electrostatics. PET-MAD's energies favour large dipoles more than r²SCAN's do, so it probably exaggerates differences between layers. The slab's free faces can set its gap. The melt's height is fixed by an assumed volume for each oxide, which the added thickness mostly repeats.", "note": "This is one small glass. Its step scatters from glass to glass by 0.6 to 1.2 V, depending on the layer, so only the mean of many is a prediction. A state's shares are as the DFT code divides it among the atoms, and another division would give other shares.", "zero_of_the_shifts": "The blank only adds HfO₂ to HfO₂, which should shift nothing, yet its vacuum step lies 0.26 ± 0.05 V from that of the stack with no layer, for an unknown cause. So the zero of these shifts is unsure by about that much, and those from the blank were mostly more negative than the measured ones. This layer's mean shift is negative from the blank and positive from the stack with no layer, so the calculation doesn't show which way it moves a threshold.", "threshold_shift_of_all_cells_V": {"mean": -0.044, "standard_error": 0.062, "cells": 123, "mean_from_the_stack_with_no_layer": 0.228}, "r2SCAN": {"vacuum_step_hafnia_less_silica_eV": -1.749, "slab_gap_eV": 1.797, "highest_filled_state_shares": {"Si": 0.0, "O": 0.96, "Hf": 0.04, "Be": 0.0, "U": 0.0}, "lowest_empty_state_shares": {"Si": 0.0, "O": 0.08, "Hf": 0.0, "Be": 0.0, "U": 0.92}, "threshold_shift_V": 0.133, "largest_force_left_eV_per_angstrom": 0.318, "dopants": {"Be": {"effective_coordination_number": 3.31, "oxygen_bond_angstrom": 1.592, "share_of_its_oxygens_on_Si": 0.0, "share_of_its_oxygens_on_Hf": 1.0}, "U": {"effective_coordination_number": 4.14, "oxygen_bond_angstrom": 1.992, "share_of_its_oxygens_on_Si": 0.19, "share_of_its_oxygens_on_Hf": 0.67}}, "Si_O_Si_bridges": 43, "oxygens_on_one_Si": 10, "O_O_bonds": 0}, "structure_from_the_learned_potentials": {"cell_angstrom": [10.5, 10.5, 30.0], "elements": "Si O Si O O O O O O Si O O O O Si Si O Si O Si O O O O Si O Si Si O O Si O O Si Si Si O O O Si O Si O O O Si Si Si Si O O O O O O O O O O O Si Si O O Si O O Si O O O O Hf O O O O O O O O O O O Hf Hf Hf O Hf O O O O O Hf Hf O O Hf O Hf O O O Hf O O O O Hf Hf O O Hf O O O O Hf Hf O O Hf Hf O O Hf O O Hf O O O Hf Hf O O O Hf O Hf O Hf O Be O O O O U O O U O U O O O O U O O O O O Be O O O U O U", "tags": "1110101011001010111000011000011000001001101011011110011011100010000111001111212221121112122211122121222212112221222121112112111221111221122122221111111111111111111111111111", "positions_angstrom": [[6.879, 9.064, 10.849], [0.733, 2.916, 12.489], [3.27, 9.47, 11.608], [9.895, 1.526, 6.306], [6.146, 1.861, 12.129], [2.95, 8.216, 5.584], [8.017, 7.711, 15.718], [3.954, 6.67, 9.009], [10.496, 0.705, 13.556], [0.973, 0.804, 14.9], [7.539, 0.433, 5.538], [5.524, 9.154, 5.509], [1.22, 7.287, 12.016], [8.316, 4.594, 7.95], [10.315, 1.608, 12.19], [4.426, 3.384, 8.832], [3.521, 2.614, 12.599], [7.243, 4.367, 9.161], [2.128, 2.672, 10.379], [0.412, 2.685, 6.849], [1.203, 8.597, 7.495], [1.874, 0.763, 8.474], [1.94, 2.366, 6.433], [7.224, 5.612, 10.199], [8.114, 6.46, 11.255], [10.326, 4.081, 6.284], [7.068, 9.426, 5.979], [8.041, 10.284, 8.579], [0.317, 2.795, 8.478], [5.578, 8.489, 10.099], [2.182, 3.33, 11.873], [9.375, 7.399, 7.53], [2.1, 6.208, 7.078], [9.219, 7.242, 5.912], [4.06, 9.236, 6.239], [2.875, 1.327, 7.284], [8.787, 9.924, 17.978], [3.12, 4.274, 8.504], [8.546, 5.795, 5.587], [7.471, 2.668, 11.646], [8.05, 7.98, 10.7], [1.636, 7.568, 6.306], [8.126, 2.77, 16.615], [5.764, 4.244, 8.479], [7.574, 3.055, 10.076], [4.62, 1.861, 11.613], [8.265, 1.59, 6.415], [4.235, 8.245, 9.243], [0.518, 6.789, 10.661], [4.68, 2.818, 10.316], [7.471, 10.351, 10.067], [0.289, 7.352, 5.379], [3.415, 0.221, 6.24], [9.662, 5.982, 11.115], [3.038, 8.92, 10.093], [9.588, 9.929, 8.243], [8.728, 1.794, 12.128], [6.696, 9.474, 12.405], [0.191, 1.063, 10.673], [7.849, 1.303, 7.993], [10.303, 8.498, 8.293], [2.657, 5.803, 8.553], [1.439, 5.948, 9.619], [7.112, 9.356, 7.611], [8.732, 4.411, 6.406], [4.313, 8.902, 7.79], [8.168, 8.371, 5.378], [1.087, 1.781, 9.509], [1.416, 9.768, 15.115], [0.062, 8.103, 9.818], [4.19, 2.051, 7.929], [7.878, 3.098, 5.913], [5.279, 6.329, 16.982], [3.342, 0.202, 18.162], [0.083, 3.913, 20.468], [9.201, 5.584, 18.4], [0.776, 4.203, 24.621], [2.052, 7.207, 14.397], [4.278, 4.204, 24.621], [0.777, 9.453, 24.622], [9.529, 1.794, 22.612], [4.389, 0.395, 20.898], [0.428, 4.736, 16.288], [7.778, 9.452, 24.621], [1.495, 1.401, 17.963], [2.216, 4.095, 20.424], [0.86, 8.686, 13.51], [4.279, 9.452, 24.621], [9.781, 9.901, 19.837], [6.028, 9.769, 22.802], [6.026, 1.796, 22.612], [9.529, 9.769, 22.801], [6.969, 5.498, 16.402], [0.174, 7.192, 16.485], [9.021, 5.961, 16.457], [2.527, 8.302, 24.192], [4.274, 7.012, 24.559], [2.061, 2.221, 19.684], [9.529, 3.052, 24.194], [7.398, 3.088, 20.317], [4.278, 5.637, 23.091], [7.78, 4.203, 24.622], [7.78, 7.01, 24.562], [4.279, 1.762, 24.568], [9.596, 6.063, 20.222], [2.528, 4.521, 22.803], [5.144, 6.43, 14.813], [5.585, 3.522, 14.638], [9.529, 4.516, 22.799], [6.028, 3.052, 24.195], [9.529, 8.301, 24.193], [8.091, 0.546, 20.784], [0.778, 7.01, 24.566], [4.279, 0.39, 23.096], [2.522, 7.048, 22.608], [4.052, 5.25, 21.024], [0.779, 1.762, 24.567], [2.78, 2.706, 17.065], [5.922, 4.773, 20.343], [3.639, 3.053, 15.228], [2.53, 1.8, 22.614], [9.659, 8.005, 19.987], [9.237, 2.479, 20.633], [2.528, 3.054, 24.196], [7.339, 0.043, 15.778], [3.933, 8.212, 12.442], [2.598, 10.166, 20.116], [6.029, 4.52, 22.804], [6.029, 7.045, 22.61], [5.97, 1.484, 20.187], [2.409, 4.9, 11.939], [2.79, 4.769, 14.631], [5.766, 5.913, 18.834], [7.779, 0.387, 23.094], [0.778, 5.639, 23.092], [4.99, 5.352, 12.559], [7.511, 4.038, 12.488], [7.778, 1.76, 24.564], [0.78, 0.389, 23.095], [7.794, 5.596, 20.985], [7.78, 5.636, 23.092], [9.531, 7.045, 22.61], [6.028, 8.302, 24.192], [2.529, 9.773, 22.804], [2.24, 7.148, 21.061], [0.166, 1.26, 16.279], [2.396, 4.823, 18.638], [0.746, 0.182, 21.049], [5.556, 9.052, 14.894], [6.764, 5.03, 14.129], [7.501, 6.672, 12.79], [4.196, 0.313, 11.45], [8.433, 1.102, 17.182], [9.854, 1.66, 18.906], [7.403, 8.801, 14.225], [4.717, 1.213, 15.837], [1.899, 9.885, 12.322], [4.905, 3.092, 19.738], [6.348, 0.84, 18.326], [5.074, 10.177, 16.797], [8.696, 5.018, 14.683], [1.152, 6.004, 20.918], [2.669, 8.288, 20.219], [5.453, 8.513, 17.549], [9.315, 8.722, 13.592], [3.369, 3.9, 17.847], [2.193, 1.801, 14.689], [0.982, 10.087, 18.697], [3.201, 7.158, 16.915], [3.48, 6.283, 13.241], [4.198, 4.632, 16.795], [1.798, 5.991, 16.486]]}, "structure_after_r2SCAN": {"cell_angstrom": [10.5, 10.5, 30.0], "elements": "Si O Si O O O O O O Si O O O O Si Si O Si O Si O O O O Si O Si Si O O Si O O Si Si Si O O O Si O Si O O O Si Si Si Si O O O O O O O O O O O Si Si O O Si O O Si O O O O Hf O O O O O O O O O O O Hf Hf Hf O Hf O O O O O Hf Hf O O Hf O Hf O O O Hf O O O O Hf Hf O O Hf O O O O Hf Hf O O Hf Hf O O Hf O O Hf O O O Hf Hf O O O Hf O Hf O Hf O Be O O O O U O O U O U O O O O U O O O O O Be O O O U O U", "tags": "1110101011001010111000011000011000001001101011011110011011100010000111001111212221121112122211122121222212112221222121112112111221111221122122221111111111111111111111111111", "positions_angstrom": [[6.892, 9.013, 10.844], [0.697, 2.828, 12.497], [3.21, 9.504, 11.569], [9.895, 1.526, 6.306], [6.132, 1.768, 12.054], [2.95, 8.216, 5.584], [8.16, 7.499, 15.674], [3.954, 6.67, 9.009], [10.469, 0.625, 13.51], [0.983, 0.743, 14.803], [7.539, 0.433, 5.538], [5.524, 9.154, 5.509], [1.331, 7.247, 11.963], [8.316, 4.594, 7.95], [10.284, 1.534, 12.146], [4.426, 3.384, 8.832], [3.513, 2.564, 12.611], [7.247, 4.34, 9.15], [2.112, 2.629, 10.398], [0.412, 2.685, 6.849], [1.203, 8.597, 7.495], [1.874, 0.763, 8.474], [1.94, 2.366, 6.433], [7.262, 5.55, 10.222], [8.142, 6.403, 11.27], [10.326, 4.081, 6.284], [7.068, 9.426, 5.979], [8.041, 10.284, 8.579], [0.317, 2.795, 8.478], [5.575, 8.476, 10.108], [2.146, 3.249, 11.9], [9.375, 7.399, 7.53], [2.1, 6.208, 7.078], [9.219, 7.242, 5.912], [4.06, 9.236, 6.239], [2.875, 1.327, 7.284], [8.786, 9.791, 17.744], [3.12, 4.274, 8.504], [8.546, 5.795, 5.587], [7.448, 2.592, 11.6], [8.05, 7.918, 10.707], [1.636, 7.568, 6.306], [8.036, 2.554, 16.211], [5.764, 4.244, 8.479], [7.568, 3.009, 10.046], [4.599, 1.848, 11.579], [8.265, 1.59, 6.415], [4.24, 8.238, 9.234], [0.536, 6.766, 10.642], [4.659, 2.864, 10.334], [7.496, 10.307, 10.084], [0.289, 7.352, 5.379], [3.415, 0.221, 6.24], [9.703, 5.962, 11.148], [3.029, 8.88, 10.083], [9.588, 9.929, 8.243], [8.701, 1.738, 12.12], [6.707, 9.357, 12.428], [0.137, 1.04, 10.618], [7.849, 1.303, 7.993], [10.303, 8.498, 8.293], [2.657, 5.803, 8.553], [1.445, 5.907, 9.622], [7.112, 9.356, 7.611], [8.732, 4.411, 6.406], [4.313, 8.902, 7.79], [8.168, 8.371, 5.378], [1.072, 1.769, 9.494], [1.503, 9.729, 15.026], [0.062, 8.082, 9.819], [4.19, 2.051, 7.929], [7.878, 3.098, 5.913], [5.432, 6.207, 16.877], [3.358, -0.017, 17.985], [0.081, 3.695, 20.38], [9.23, 5.381, 18.368], [0.719, 4.047, 24.46], [2.076, 7.075, 14.372], [4.221, 4.047, 24.46], [0.72, 9.296, 24.461], [9.472, 1.638, 22.451], [4.345, 0.303, 20.705], [0.544, 4.536, 16.334], [7.721, 9.295, 24.46], [1.632, 1.265, 17.728], [2.146, 3.893, 20.292], [0.935, 8.638, 13.436], [4.222, 9.295, 24.46], [9.725, 9.835, 19.633], [5.972, 9.613, 22.641], [5.969, 1.64, 22.451], [9.472, 9.612, 22.64], [7.18, 5.26, 16.388], [0.434, 6.984, 16.618], [9.274, 5.818, 16.467], [2.47, 8.145, 24.031], [4.218, 6.855, 24.398], [2.031, 2.017, 19.508], [9.472, 2.896, 24.033], [7.254, 2.954, 20.188], [4.221, 5.48, 22.93], [7.723, 4.046, 24.461], [7.723, 6.854, 24.401], [4.222, 1.606, 24.408], [9.554, 6.024, 20.153], [2.471, 4.365, 22.642], [5.399, 6.102, 14.708], [5.627, 3.344, 14.45], [9.472, 4.36, 22.638], [5.971, 2.895, 24.034], [9.472, 8.145, 24.032], [8.019, 0.427, 20.614], [0.721, 6.854, 24.405], [4.222, 0.233, 22.935], [2.465, 6.891, 22.447], [4.023, 5.044, 20.871], [0.722, 1.605, 24.406], [3.066, 2.526, 17.05], [5.9, 4.652, 20.201], [3.759, 2.914, 15.182], [2.473, 1.643, 22.453], [9.547, 7.934, 19.822], [9.128, 2.366, 20.49], [2.471, 2.897, 24.035], [7.432, -0.194, 15.497], [3.807, 8.346, 12.552], [2.536, 10.032, 19.972], [5.972, 4.363, 22.643], [5.972, 6.888, 22.449], [5.901, 1.364, 19.931], [2.331, 4.815, 12.042], [2.879, 4.666, 14.725], [5.87, 5.859, 18.746], [7.722, 0.23, 22.933], [0.721, 5.482, 22.931], [4.802, 5.686, 12.131], [7.47, 3.949, 12.477], [7.721, 1.604, 24.403], [0.723, 0.233, 22.934], [7.756, 5.444, 20.842], [7.723, 5.48, 22.931], [9.474, 6.888, 22.449], [5.971, 8.146, 24.031], [2.472, 9.617, 22.644], [2.19, 7.002, 20.907], [0.156, 1.16, 16.179], [2.527, 4.6, 18.533], [0.683, 0.017, 20.889], [5.594, 8.698, 14.942], [7.02, 4.764, 14.299], [7.556, 6.568, 12.816], [4.137, 0.327, 11.367], [8.432, 0.953, 16.941], [9.665, 1.545, 18.753], [7.484, 8.537, 14.149], [4.706, 0.897, 15.581], [1.788, 9.923, 12.189], [4.849, 3.021, 19.3], [6.34, 0.704, 18.098], [5.07, 9.936, 16.642], [8.954, 4.941, 14.626], [1.099, 5.867, 20.743], [2.622, 8.152, 20.085], [5.563, 8.405, 17.559], [9.414, 8.606, 13.537], [3.799, 3.608, 17.977], [2.179, 1.777, 14.698], [0.966, 10.02, 18.529], [3.424, 6.976, 16.778], [3.449, 6.288, 13.14], [4.411, 4.483, 16.789], [2.022, 5.715, 16.499]]}, "run_times": ["melt and quench of 2 cells with the learned potential PET-MAD, 64 runs (172 atoms): 2,895 to 4,950 s each on 4 vCPUs (AMD EPYC, Intel Xeon).", "r²SCAN relaxation, 128 runs (172 atoms): 465 to 4,455 s each on 16 vCPUs (AMD EPYC, Intel Xeon).", "HSE06 single point, 4 runs (172 atoms): 569 to 924 s each on 16 vCPUs (AMD EPYC)."]}